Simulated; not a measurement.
{"subject": "A step of wet etching: the Si–N bond of Si(OSi(OH)₃)(OH)₂–NHSiH₃, attacked in water by water, helped by H₃PO₄, with 3 further water molecules", "context": "The cluster is a free molecule that stands for one site of nitride with silica on it, with no lattice to hold it. The etchant is met in hot phosphoric acid. Clusters and etchants are crossed systematically, so this needn't be a workable etch, and one step's rate isn't a film's etch rate.", "cluster_smiles": "O[Si](O)(O)O[Si:1](O)(O)[NH:2][SiH3]", "etchant_smiles": "[OH2:3].OP(O)(O)=O", "numbered_atoms": "1 is the centre, 2 leaves it, and 3 or an atom like it attacks. Protons on N, O, S and halogens are free to move, so the names are of the starting forms.", "total_charge": 0, "method": {"search": "A learned potential (OrbMol-v2), with a correction for the solvent that we fitted to DFT, searched at random for the complexes, intermediates and saddles, with protons passing directly or by way of the other molecules. It kept only paths on which the named etchant breaks the named bond, though a water may bind the centre too, and which leave the cluster's other bonds whole. So an attack by another of the molecules, on another bond or on a capping group may be faster. Most of that search ran on a quicker network that we taught to copy the potential, which then refined the lowest. All structures are closed shells, so no path by way of radicals, or of the solid's own electrons and holes, was searched.", "structures_and_vibrations": "B3LYP-D4 in PySCF, in a C-PCM continuum of water with SMD's radii (but at least 2 Å for metals), then converged the lowest candidates, followed each saddle downhill to both its ends by relaxations in short steps, and gave the vibrations, by differences of its forces. Its basis is def2-SVP on H to F, and def2-TZVP on heavier atoms without the main groups' f functions, with diffuse functions on N, chalcogens and halogens. Every structure, vibration and energy here is from DFT or beyond. ", "energies": "Final energies are single points by PySCF, in the def2-TZVPD basis with density fitting, in SMD's continuum of water at 25 °C, with SMD18's radii for Br and I and at least 2 Å for each metal. Elements past Kr have def2's scalar-relativistic core potentials, and there is no other relativity, no spin–orbit coupling and no counterpoise correction. The second continuum is C-PCM, with 1.2 times the van der Waals radii (1.32 Å for H, and at least 2.4 Å for metals) and no surface tensions. The values in a vacuum are on the same structures. There most ions with two or more negative charges don't bind their last electrons, which only the basis holds in. CCSD(T) is a composite estimate of its basis limit in a vacuum, with ωB97M-V's solvation energy added: Hartree–Fock in quadruple zeta, MP2's correlation extrapolated from triple and quadruple zeta (both by PySCF), and Psi4's DLPNO-CCSD(T) less its local MP2 in triple zeta, with its normal cut-offs, but for a tight one on pairs and looser ones on triples. The bases are jun-cc-pV(n+d)Z for H, B to F and Al to Cl, cc-pwCVnZ for the d block, and aug-cc-pwCVnZ less its highest diffuse shell for the heavier p block, with core potentials from Cu on. The d block's outer cores and the heavier p block's d shells are correlated, and other cores are frozen. On 14 small reactions of ours, the local approximation was 0.014 eV (0.6% of their mean size) from canonical CCSD(T) on average, and at most 0.04 eV (3%), and bound every complex a little too weakly.", "charges_and_bond_orders": "Charges, Wiberg's bond orders (both in intrinsic atomic orbitals) and frontier levels are ωB97M-V's in SMD. Atoms are numbered by their lines in that point's own structure, and angles are in degrees.", "free_energies": "A free energy adds to each method's energy the zero-point and thermal terms of a rigid rotor and harmonic oscillator, with Grimme's free-rotor entropy for soft modes, at 1 mol/L. Each state is the lowest arrangement that was found for it, with no symmetry number or entropy of conformers, so values are for one bond. Changes of conformer and of hydrogen bonds, the moves of protons away from an intermediate's centre or within the reactants' and products' complexes, and a metal's uptake of water are all taken to be fast.", "barriers_and_rates": "The barrier is the largest rise in free energy along the path, from the separate reactants, their complex, or any intermediate that is reached before that rise's top. B3LYP-D4, with estimated thermal terms, judges which minima off the path are so reached. But where such a minimum seemed deep enough to raise the barrier, and its way in lay within about 30 kJ/mol of that top, ωB97M-V at 25 °C settles it for all methods. Every method's barrier is along the path that is lowest by ωB97M-V, which needn't be its own lowest. Rates are Eyring's, with no tunnelling or recrossing. The continuum is that of pure water at 25 °C at every temperature, which is a rough stand-in for a hot or concentrated bath, and its own entropy is counted in the energy. Bringing molecules together costs a gas's entropy here, so a barrier from the separate reactants probably grows too fast with temperature, by roughly 15 kJ/mol in 100 K, and these rates give no reliable activation energy."}, "known_errors": "These calculations missed their check against measurements, in every method. On 31 measured rates of molecules in water, ωB97M-V's barriers are 13 kJ/mol (17%) off on average, which is over a hundredfold in rate. It orders 49 of 53 clearly different pairs of molecules' rates rightly, but its differences are about as far off as the measured ones are large. Against 19 etch rates of Si, Ge and their compounds, each taken as one site's barrier, it's 27 kJ/mol (30%) off, and orders only 16 of 21 clear pairs rightly, so it doesn't predict selectivities. Its 22 activation energies are 30 kJ/mol (51%) too low on average. No molecule tested an oxidation, fluoride's attack on Si, or any bond of Si or Ge but Si–O, and nothing tested HfO₂, ZrO₂, a low-k film or any III–V compound but AlN. For Si–N bonds, ωB97M-V's barriers are 38 kJ/mol (40%) too low on average against six etch rates of silicon nitride, and they wrongly make it faster than silica in dilute HF. Water's own path also runs in such a bath, so a barrier above water's doesn't mean that this etchant slows the step. In our own tests, three new searches in place of the one, with an earlier and less thorough way of following them up, moved 102 barriers by 4 kJ/mol (6%) on average, 13 of them by over 10, and by at most 26. Converging and vibrating the structures again in a triple-zeta basis on every atom moved 21 smaller cases' barriers by 1.2 kJ/mol (1.4%) on average, and by at most 4. The forces leave out the grid's response. Adding it, on a finer grid, moved 34 structures' free energies by 0.3 kJ/mol on average (0.4% of a typical barrier), and by at most 3.", "separate_reactants": {"about": "The zero of every level is the cluster alone at 1 mol/L, and the etchant together with its waters at 1 mol/L, each in the continuum.", "cluster": {"centre": "Si6", "centre's_charge": 1.92, "centre's_neighbours": [{"atoms": "Si6–N9", "group": "NH(Si), which leaves", "length_ang": 1.702, "bond_order": 0.79, "charge": -1.21, "hydrogen_bonds_accepted": 0}, {"atoms": "Si6–O5", "group": "O(Si)", "length_ang": 1.635, "bond_order": 0.68, "charge": -1.02, "hydrogen_bonds_accepted": 0, "angle_from_the_leaving_atom": 104}, {"atoms": "Si6–O7", "group": "OH", "length_ang": 1.637, "bond_order": 0.76, "charge": -0.91, "hydrogen_bonds_accepted": 0, "angle_from_the_leaving_atom": 115}, {"atoms": "Si6–O8", "group": "OH", "length_ang": 1.64, "bond_order": 0.75, "charge": -0.91, "hydrogen_bonds_accepted": 0, "angle_from_the_leaving_atom": 115}], "highest_filled_eV": -9.941, "lowest_empty_eV": 0.56, "imaginary_modes_counted_as_real_per_cm": ["16i"]}, "etchant_with_its_waters": {"molecules": "H₃PO₄ + 4 H₂O", "highest_filled_eV": -11.133}}, "mechanism": "associative: the centre takes a new group, and the bond breaks afterwards", "lowest_path_found": [{"point": "the reactants' complex", "molecules": "Si₃H₁₀NO₆⁺ + H₂PO₄⁻ + 4 H₂O", "free_energy_at_25_C_kJ_per_mol": {"ωB97M-V": 15.7, "PBE0-D3(BJ)": 2.7, "r²SCAN-D4": 3.1, "LC-ωPBE-D3(BJ)": 13.7, "ωB97M-V in C-PCM": 14.0}, "energy_without_thermal_terms_by_ωB97M-V_kJ_per_mol": -70.2, "centre": "Si6", "centre's_charge": 1.94, "centre's_neighbours": [{"atoms": "Si6–N9", "group": "NH₂(Si), which leaves", "length_ang": 1.819, "bond_order": 0.55, "charge": -0.99, "hydrogen_bonds_accepted": 0}, {"atoms": "Si6–O5", "group": "O(Si)", "length_ang": 1.6, "bond_order": 0.76, "charge": -1.01, "hydrogen_bonds_accepted": 0, "angle_from_the_leaving_atom": 105}, {"atoms": "Si6–O7", "group": "OH", "length_ang": 1.611, "bond_order": 0.82, "charge": -0.92, "hydrogen_bonds_accepted": 0, "angle_from_the_leaving_atom": 107}, {"atoms": "Si6–O8", "group": "OH", "length_ang": 1.613, "bond_order": 0.81, "charge": -0.92, "hydrogen_bonds_accepted": 0, "angle_from_the_leaving_atom": 108}]}, {"point": "saddle 1", "what": "Between the two ends of its descents, Si6–O11 forms.", "unstable_mode_per_cm": "122i", "that_mode_mostly_changes": ["Si6–O11"], "free_energy_at_25_C_kJ_per_mol": {"ωB97M-V": 39.1, "PBE0-D3(BJ)": 35.5, "r²SCAN-D4": 30.7, "LC-ωPBE-D3(BJ)": 40.2, "ωB97M-V in C-PCM": 37.7}, "energy_without_thermal_terms_by_ωB97M-V_kJ_per_mol": -51.5, "centre": "Si6", "centre's_charge": 1.89, "centre's_neighbours": [{"atoms": "Si6–N9", "group": "NH₂(Si), which leaves", "length_ang": 1.86, "bond_order": 0.53, "charge": -0.95, "hydrogen_bonds_accepted": 0}, {"atoms": "Si6–O5", "group": "O(Si)", "length_ang": 1.619, "bond_order": 0.72, "charge": -1.01, "hydrogen_bonds_accepted": 0, "angle_from_the_leaving_atom": 98}, {"atoms": "Si6–O7", "group": "OH", "length_ang": 1.628, "bond_order": 0.78, "charge": -0.89, "hydrogen_bonds_accepted": 0, "angle_from_the_leaving_atom": 96}, {"atoms": "Si6–O8", "group": "OH", "length_ang": 1.62, "bond_order": 0.8, "charge": -0.9, "hydrogen_bonds_accepted": 1, "angle_from_the_leaving_atom": 98}, {"atoms": "Si6–O11", "group": "OH₂", "length_ang": 2.425, "bond_order": 0.18, "charge": -0.77, "hydrogen_bonds_accepted": 0, "angle_from_the_leaving_atom": 177}]}, {"point": "intermediate 1", "what": "an adduct", "molecules": "Si₃H₁₂NO₇⁺ + H₂PO₄⁻ + 3 H₂O", "free_energy_at_25_C_kJ_per_mol": {"ωB97M-V": 23.1, "PBE0-D3(BJ)": 16.1, "r²SCAN-D4": 11.0, "LC-ωPBE-D3(BJ)": 18.3, "ωB97M-V in C-PCM": 22.4}, "energy_without_thermal_terms_by_ωB97M-V_kJ_per_mol": -68.8, "centre": "Si6", "centre's_charge": 1.87, "centre's_neighbours": [{"atoms": "Si6–N9", "group": "NH₂(Si), which leaves", "length_ang": 1.967, "bond_order": 0.43, "charge": -0.93, "hydrogen_bonds_accepted": 0}, {"atoms": "Si6–O5", "group": "O(Si)", "length_ang": 1.648, "bond_order": 0.66, "charge": -1.02, "hydrogen_bonds_accepted": 0, "angle_from_the_leaving_atom": 88}, {"atoms": "Si6–O7", "group": "OH", "length_ang": 1.653, "bond_order": 0.74, "charge": -0.9, "hydrogen_bonds_accepted": 0, "angle_from_the_leaving_atom": 87}, {"atoms": "Si6–O8", "group": "OH", "length_ang": 1.645, "bond_order": 0.74, "charge": -0.91, "hydrogen_bonds_accepted": 1, "angle_from_the_leaving_atom": 88}, {"atoms": "Si6–O11", "group": "OH₂", "length_ang": 1.855, "bond_order": 0.45, "charge": -0.72, "hydrogen_bonds_accepted": 0, "angle_from_the_leaving_atom": 178}]}, {"point": "saddle 2", "what": "Between the two ends of its descents, Si6–N9 breaks and H36 moves from O18 to O12.", "unstable_mode_per_cm": "214i", "that_mode_mostly_changes": ["Si6–N9"], "free_energy_at_25_C_kJ_per_mol": {"ωB97M-V": 37.2, "PBE0-D3(BJ)": 32.2, "r²SCAN-D4": 24.1, "LC-ωPBE-D3(BJ)": 37.0, "ωB97M-V in C-PCM": 33.9}, "energy_without_thermal_terms_by_ωB97M-V_kJ_per_mol": -46.2, "centre": "Si6", "centre's_charge": 1.92, "centre's_neighbours": [{"atoms": "Si6–N9", "group": "NH₂(Si), which leaves", "length_ang": 2.442, "bond_order": 0.21, "charge": -0.97, "hydrogen_bonds_accepted": 0}, {"atoms": "Si6–O5", "group": "O(Si)", "length_ang": 1.621, "bond_order": 0.71, "charge": -1.01, "hydrogen_bonds_accepted": 0, "angle_from_the_leaving_atom": 83}, {"atoms": "Si6–O7", "group": "OH", "length_ang": 1.63, "bond_order": 0.79, "charge": -0.89, "hydrogen_bonds_accepted": 0, "angle_from_the_leaving_atom": 84}, {"atoms": "Si6–O8", "group": "OH", "length_ang": 1.632, "bond_order": 0.75, "charge": -0.91, "hydrogen_bonds_accepted": 0, "angle_from_the_leaving_atom": 83}, {"atoms": "Si6–O18", "group": "OH₂", "length_ang": 1.757, "bond_order": 0.53, "charge": -0.74, "hydrogen_bonds_accepted": 0, "angle_from_the_leaving_atom": 177}], "other_changing_bonds": [{"atoms": "O12–H36", "length_ang": 1.452, "bond_order": 0.23}, {"atoms": "O18–H36", "length_ang": 1.05, "bond_order": 0.6}]}, {"point": "the products' complex", "molecules": "Si₂H₆O₇ + H₂PO₄⁻ + SiH₆N⁺ + 3 H₂O", "free_energy_at_25_C_kJ_per_mol": {"ωB97M-V": -38.0, "PBE0-D3(BJ)": -50.3, "r²SCAN-D4": -54.4, "LC-ωPBE-D3(BJ)": -40.8, "ωB97M-V in C-PCM": -42.1}, "energy_without_thermal_terms_by_ωB97M-V_kJ_per_mol": -118.0, "centre": "Si6", "centre's_charge": 1.95, "centre's_neighbours": [{"atoms": "Si6–N9", "group": "NH₃(Si), which leaves", "length_ang": 3.835, "bond_order": 0, "charge": -0.79, "hydrogen_bonds_accepted": 0}, {"atoms": "Si6–O5", "group": "O(Si)", "length_ang": 1.634, "bond_order": 0.7, "charge": -1.02, "hydrogen_bonds_accepted": 0}, {"atoms": "Si6–O7", "group": "OH", "length_ang": 1.633, "bond_order": 0.76, "charge": -0.91, "hydrogen_bonds_accepted": 0}, {"atoms": "Si6–O8", "group": "OH", "length_ang": 1.63, "bond_order": 0.76, "charge": -0.91, "hydrogen_bonds_accepted": 1}, {"atoms": "Si6–O17", "group": "OH", "length_ang": 1.633, "bond_order": 0.75, "charge": -0.93, "hydrogen_bonds_accepted": 1}]}], "barrier": {"at_25_C_kJ_per_mol": {"ωB97M-V": 39.1, "PBE0-D3(BJ)": 35.5, "r²SCAN-D4": 30.7, "LC-ωPBE-D3(BJ)": 40.2, "ωB97M-V in C-PCM": 37.7}, "range_over_the_methods_kJ_per_mol": 9.5, "that_range_as_percent_of_ωB97M-V's_barrier": 24, "by_ωB97M-V_it_runs": "from the separate reactants to saddle 1", "its_parts_by_ωB97M-V_kJ_per_mol": {"energy_in_a_vacuum": -112.5, "the_continuum": 61.1, "zero_point_energy": 23.8, "thermal_enthalpy": -7.1, "minus_T_times_entropy": 73.8}, "the_same_rise_by_the_structures'_B3LYP-D4_kJ_per_mol": 21.7}, "rates": [{"celsius": 25, "barrier_by_ωB97M-V_kJ_per_mol": 39.1, "log10_of_the_rate_per_second_with_1_mol_per_L_of_etchant": {"ωB97M-V": 5.9, "PBE0-D3(BJ)": 6.6, "r²SCAN-D4": 7.4, "LC-ωPBE-D3(BJ)": 5.8, "ωB97M-V in C-PCM": 6.2}, "log10_of_the_dilute_rate_constant_from_the_separate_reactants_by_ωB97M-V_L_per_mol_s": 5.9}, {"celsius": 80, "barrier_by_ωB97M-V_kJ_per_mol": 52.5, "log10_of_the_rate_per_second_with_1_mol_per_L_of_etchant": {"ωB97M-V": 5.1, "PBE0-D3(BJ)": 5.6, "r²SCAN-D4": 6.3, "LC-ωPBE-D3(BJ)": 4.9, "ωB97M-V in C-PCM": 5.3}}, {"celsius": 160, "barrier_by_ωB97M-V_kJ_per_mol": 72.2, "log10_of_the_rate_per_second_with_1_mol_per_L_of_etchant": {"ωB97M-V": 4.2, "PBE0-D3(BJ)": 4.7, "r²SCAN-D4": 5.3, "LC-ωPBE-D3(BJ)": 4.1, "ωB97M-V in C-PCM": 4.4}}], "another_path": {"mechanism": "associative: the centre takes a new group, and the bond breaks afterwards", "points": ["the reactants' complex", "saddle 1", "intermediate 1", {"point": "saddle 3", "what": "Between the two ends of its descents, H29 moves from O11 to O16.", "unstable_mode_per_cm": "374i", "that_mode_mostly_changes": ["O11–H29", "O16–H29"], "free_energy_at_25_C_kJ_per_mol": {"ωB97M-V": 23.1, "PBE0-D3(BJ)": 16.3, "r²SCAN-D4": 9.2, "LC-ωPBE-D3(BJ)": 18.6, "ωB97M-V in C-PCM": 19.3}, "energy_without_thermal_terms_by_ωB97M-V_kJ_per_mol": -61.8, "note": "By ωB97M-V, with the thermal terms, it lies under a neighbouring minimum, and so is no barrier from that side.", "centre": "Si6", "centre's_charge": 1.86, "centre's_neighbours": [{"atoms": "Si6–N9", "group": "NH₂(Si), which leaves", "length_ang": 1.985, "bond_order": 0.42, "charge": -0.94, "hydrogen_bonds_accepted": 0}, {"atoms": "Si6–O5", "group": "O(Si)", "length_ang": 1.649, "bond_order": 0.66, "charge": -1.02, "hydrogen_bonds_accepted": 0, "angle_from_the_leaving_atom": 87}, {"atoms": "Si6–O7", "group": "OH", "length_ang": 1.662, "bond_order": 0.72, "charge": -0.9, "hydrogen_bonds_accepted": 0, "angle_from_the_leaving_atom": 87}, {"atoms": "Si6–O8", "group": "OH", "length_ang": 1.681, "bond_order": 0.68, "charge": -0.88, "hydrogen_bonds_accepted": 1, "angle_from_the_leaving_atom": 85}, {"atoms": "Si6–O11", "group": "OH", "length_ang": 1.771, "bond_order": 0.55, "charge": -0.83, "hydrogen_bonds_accepted": 1, "angle_from_the_leaving_atom": 176}], "other_changing_bonds": [{"atoms": "O11–H29", "length_ang": 1.303, "bond_order": 0.33}, {"atoms": "O16–H29", "length_ang": 1.13, "bond_order": 0.5}]}, {"point": "intermediate 2", "what": "an adduct", "molecules": "Si₃H₁₁NO₇ + H₃PO₄ + 3 H₂O", "free_energy_at_25_C_kJ_per_mol": {"ωB97M-V": 25.7, "PBE0-D3(BJ)": 20.1, "r²SCAN-D4": 13.5, "LC-ωPBE-D3(BJ)": 22.3, "ωB97M-V in C-PCM": 21.6}, "energy_without_thermal_terms_by_ωB97M-V_kJ_per_mol": -63.4, "centre": "Si6", "centre's_charge": 1.86, "centre's_neighbours": [{"atoms": "Si6–N9", "group": "NH₂(Si), which leaves", "length_ang": 1.999, "bond_order": 0.41, "charge": -0.94, "hydrogen_bonds_accepted": 0}, {"atoms": "Si6–O5", "group": "O(Si)", "length_ang": 1.652, "bond_order": 0.66, "charge": -1.02, "hydrogen_bonds_accepted": 0, "angle_from_the_leaving_atom": 86}, {"atoms": "Si6–O7", "group": "OH", "length_ang": 1.665, "bond_order": 0.72, "charge": -0.9, "hydrogen_bonds_accepted": 0, "angle_from_the_leaving_atom": 86}, {"atoms": "Si6–O8", "group": "OH", "length_ang": 1.685, "bond_order": 0.68, "charge": -0.88, "hydrogen_bonds_accepted": 1, "angle_from_the_leaving_atom": 85}, {"atoms": "Si6–O11", "group": "OH", "length_ang": 1.751, "bond_order": 0.58, "charge": -0.86, "hydrogen_bonds_accepted": 1, "angle_from_the_leaving_atom": 175}]}, {"point": "saddle 4", "what": "Between the two ends of its descents, Si6–N9 breaks.", "unstable_mode_per_cm": "147i", "that_mode_mostly_changes": ["Si6–N9"], "free_energy_at_25_C_kJ_per_mol": {"ωB97M-V": 33.3, "PBE0-D3(BJ)": 27.1, "r²SCAN-D4": 17.1, "LC-ωPBE-D3(BJ)": 36.6, "ωB97M-V in C-PCM": 39.0}, "energy_without_thermal_terms_by_ωB97M-V_kJ_per_mol": -63.5, "centre": "Si6", "centre's_charge": 1.89, "centre's_neighbours": [{"atoms": "Si6–N9", "group": "NH₂(Si), which leaves", "length_ang": 2.443, "bond_order": 0.2, "charge": -0.97, "hydrogen_bonds_accepted": 0}, {"atoms": "Si6–O5", "group": "O(Si)", "length_ang": 1.676, "bond_order": 0.65, "charge": -1.03, "hydrogen_bonds_accepted": 0, "angle_from_the_leaving_atom": 178}, {"atoms": "Si6–O7", "group": "OH", "length_ang": 1.642, "bond_order": 0.76, "charge": -0.9, "hydrogen_bonds_accepted": 0, "angle_from_the_leaving_atom": 84}, {"atoms": "Si6–O8", "group": "OH", "length_ang": 1.66, "bond_order": 0.7, "charge": -0.88, "hydrogen_bonds_accepted": 1, "angle_from_the_leaving_atom": 79}, {"atoms": "Si6–O19", "group": "OH", "length_ang": 1.662, "bond_order": 0.7, "charge": -0.87, "hydrogen_bonds_accepted": 1, "angle_from_the_leaving_atom": 78}]}, "the products' complex"], "barrier_at_25_C_kJ_per_mol": {"ωB97M-V": 39.1, "PBE0-D3(BJ)": 35.5, "r²SCAN-D4": 30.7, "LC-ωPBE-D3(BJ)": 40.2, "ωB97M-V in C-PCM": 39.0}}, "net_reaction": {"about": "That bond's reaction with the neutral reagent, between separate molecules in the continuum with no explicit water, each at 1 mol/L but for water, which is pure. Against eight measured equilibria, ωB97M-V's net reactions are 28 kJ/mol (109%) too favourable for the four in which HF replaces a borate's OH, and 6 (47%) off on average for the rest.", "smiles": "O + O[Si](O)(O)O[Si](O)(O)N[SiH3] >> N[SiH3] + O[Si](O)(O)O[Si](O)(O)O", "free_energy_at_25_C_kJ_per_mol": {"ωB97M-V": -32.7, "PBE0-D3(BJ)": -29.1, "r²SCAN-D4": -35.7, "LC-ωPBE-D3(BJ)": -27.0, "CCSD(T)": -32.6, "ωB97M-V in C-PCM": -38.5}, "energy_without_thermal_terms_by_ωB97M-V_kJ_per_mol": -17.8}, "starts_in_the_search": 11208, "series": ["Si(OH)₂R–NHSiH₃, in which what changes is the group R on the centre", "Si(OSi(OH)₃)(OH)₂–NHSiH₃ with each etchant"], "structures_ang": {"the separate cluster": ["O -2.575 -1.842 -0.080", "Si -1.360 -1.075 -0.852", "O -0.640 -1.980 -2.007", "O -1.985 0.238 -1.595", "O -0.277 -0.688 0.290", "Si 0.190 0.273 1.528", "O 0.645 -0.624 2.820", "O -1.072 1.108 2.158", "N 1.421 1.245 0.867", "Si 2.025 1.239 -0.762", "H -3.312 -2.202 -0.596", "H -0.121 -2.755 -1.745", "H -1.404 0.783 -2.149", "H 1.427 -1.189 2.734", "H -1.462 1.815 1.622", "H 1.875 1.906 1.500", "H 2.972 2.371 -0.892", "H 2.731 -0.025 -1.098", "H 0.921 1.402 -1.743"], "the reactants' complex": ["O 1.556 -1.903 0.591", "Si 1.440 -1.728 -1.036", "O 0.721 -3.008 -1.732", "O 2.932 -1.560 -1.652", "O 0.558 -0.385 -1.340", "Si 0.019 1.115 -1.480", "O -1.433 1.217 -2.172", "O 1.048 2.114 -2.218", "N -0.179 1.697 0.232", "Si -0.493 3.457 0.587", "O -1.753 -3.163 -0.701", "O -2.621 -1.529 3.300", "P -1.469 -1.023 2.313", "O -0.470 -0.285 3.312", "O -0.830 -2.260 1.739", "O -2.027 -0.024 1.327", "O 1.714 0.470 1.959", "O 3.526 1.042 -2.342", "O -3.005 -0.636 -1.088", "H 0.698 -2.098 1.067", "H -0.221 -3.159 -1.434", "H 3.219 -0.651 -1.912", "H -2.122 0.562 -1.860", "H 1.995 1.822 -2.293", "H 0.653 1.392 0.793", "H -1.516 3.909 -0.373", "H -0.969 3.511 1.982", "H 0.792 4.157 0.408", "H -1.503 -2.928 0.224", "H -2.257 -2.376 -0.999", "H -3.213 -0.827 3.620", "H 0.370 0.044 2.880", "H -0.954 1.109 0.662", "H 1.897 -0.384 1.500", "H 2.540 0.749 2.382", "H 3.936 1.108 -3.220", "H 4.164 1.453 -1.735", "H -3.968 -0.556 -1.151", "H -2.772 -0.444 -0.139"], "saddle 1": ["O -1.580 -1.677 -1.565", "Si -0.210 -0.812 -1.734", "O 0.038 -0.451 -3.301", "O 1.080 -1.627 -1.136", "O -0.341 0.634 -0.995", "Si -0.230 1.668 0.245", "O -0.994 3.094 0.070", "O 0.060 1.070 1.723", "N 1.477 2.315 -0.110", "Si 1.862 2.950 -1.782", "O -2.492 0.957 0.756", "O 0.512 -2.387 1.436", "P -1.024 -2.355 1.882", "O -1.811 -2.913 0.733", "O -1.126 -3.326 3.156", "O -1.390 -0.989 2.399", "O 2.194 -0.638 2.382", "O -3.773 0.028 -1.489", "O 3.149 -0.024 -0.141", "H -1.709 -2.184 -0.703", "H 0.084 -1.170 -3.949", "H 0.947 -2.040 -0.248", "H -1.943 3.098 0.268", "H -0.501 0.306 2.054", "H 2.147 1.528 0.050", "H 0.749 3.820 -2.198", "H 3.129 3.694 -1.650", "H 2.004 1.764 -2.643", "H -2.381 0.163 1.321", "H -3.004 0.653 -0.033", "H 1.153 -1.748 1.903", "H 1.722 3.026 0.593", "H -0.988 -4.267 2.952", "H 2.738 -0.504 1.573", "H 1.578 0.124 2.345", "H -4.603 -0.440 -1.310", "H -3.101 -0.678 -1.620", "H 2.569 -0.633 -0.649", "H 4.009 -0.029 -0.587"], "intermediate 1": ["O 1.749 -1.521 -1.453", "Si 0.390 -0.805 -2.046", "O -0.931 -1.730 -1.845", "O 0.459 -0.558 -3.659", "O 0.311 0.604 -1.261", "Si 0.014 1.620 0.002", "O -0.868 2.985 -0.303", "O 0.748 1.309 1.441", "N 1.608 2.650 -0.520", "Si 1.867 2.933 -2.287", "O -1.522 0.711 0.507", "O 0.576 -2.821 2.244", "P -0.902 -2.748 1.677", "O -0.990 -3.228 0.258", "O -1.651 -3.855 2.562", "O -1.496 -1.383 1.959", "O 2.242 -1.081 1.267", "O -3.079 -0.024 -1.454", "O -0.429 0.402 3.658", "H 1.993 -2.404 -1.771", "H -0.975 -2.308 -1.016", "H 1.156 0.009 -4.022", "H -1.814 2.947 -0.101", "H 0.239 1.028 2.251", "H 2.423 2.154 -0.137", "H 2.741 4.119 -2.418", "H 2.534 1.734 -2.828", "H 0.558 3.174 -2.920", "H -1.454 -0.146 1.064", "H -2.191 0.505 -0.223", "H 1.220 -2.126 1.872", "H 1.588 3.541 -0.008", "H -1.708 -3.639 3.509", "H 2.188 -1.261 0.302", "H 1.821 -0.200 1.373", "H -3.905 -0.441 -1.164", "H -2.485 -0.765 -1.714", "H -0.888 -0.337 3.186", "H -1.138 0.958 4.016"], "saddle 2": ["O 1.557 1.823 -2.272", "Si 1.237 0.509 -1.356", "O 1.830 -0.818 -2.082", "O 1.849 0.659 0.160", "O -0.377 0.451 -1.242", "Si -1.862 0.651 -0.623", "O -3.133 0.686 -1.643", "O -1.986 1.356 0.844", "N -1.524 2.946 -1.385", "Si -0.613 3.905 -0.215", "O 3.528 -1.097 1.141", "O -1.367 -1.795 2.105", "P 0.034 -1.391 2.498", "O 0.175 -1.453 4.090", "O 0.199 0.163 2.148", "O 1.175 -2.187 1.937", "O 1.168 -3.005 -0.642", "O -2.159 -1.009 -0.133", "O -1.320 -2.825 -1.695", "H 2.476 2.102 -2.393", "H 1.672 -1.677 -1.610", "H 2.603 0.060 0.451", "H -3.261 1.456 -2.214", "H -1.350 1.028 1.515", "H -2.426 3.384 -1.593", "H 0.422 3.066 0.419", "H 0.053 5.058 -0.873", "H -1.571 4.409 0.791", "H 4.062 -0.761 1.876", "H 2.750 -1.546 1.559", "H -1.040 2.838 -2.281", "H -0.568 -1.059 4.578", "H 0.871 0.382 1.432", "H 1.163 -2.751 0.319", "H 1.692 -3.817 -0.706", "H -1.857 -1.327 0.821", "H -1.873 -1.755 -0.790", "H -1.813 -3.655 -1.609", "H -0.416 -3.005 -1.328"], "the products' complex": ["O -1.306 -1.580 1.024", "Si -2.068 -0.126 0.956", "O -3.667 -0.243 1.279", "O -1.315 0.881 1.984", "O -2.017 0.469 -0.556", "Si -1.331 0.432 -2.039", "O -2.248 1.336 -3.043", "O -1.335 -1.091 -2.619", "N 0.718 2.364 0.564", "Si 1.331 4.042 0.891", "O -2.157 -3.142 -0.937", "O 2.298 0.196 1.210", "P 2.314 -0.955 0.235", "O 2.100 -0.597 -1.213", "O 3.715 -1.726 0.285", "O 1.308 -2.093 0.708", "O 0.179 1.047 -1.964", "O 0.738 0.102 3.404", "O 1.007 -2.213 -3.073", "H -1.650 -2.264 0.377", "H -3.941 -0.491 2.175", "H -0.581 0.537 2.582", "H -2.580 2.193 -2.738", "H -0.460 -1.532 -2.846", "H 1.409 1.606 0.815", "H 0.252 4.967 0.499", "H 1.623 4.092 2.335", "H 2.541 4.200 0.062", "H 0.358 -1.818 0.847", "H -1.995 -2.471 -1.639", "H 0.488 2.184 -0.434", "H -0.136 2.116 1.103", "H 4.019 -1.948 1.182", "H -3.113 -3.303 -0.951", "H 0.929 0.440 -1.689", "H 0.675 -0.806 3.737", "H 1.385 0.062 2.652", "H 1.516 -1.729 -2.373", "H 0.998 -3.140 -2.791"], "saddle 3": ["O -1.527 -1.772 -1.647", "Si -0.081 -1.007 -1.688", "O 0.223 -0.532 -3.218", "O 1.131 -2.011 -1.201", "O -0.066 0.312 -0.776", "Si -0.379 1.519 0.303", "O -1.058 2.909 -0.304", "O 0.246 1.482 1.863", "N 1.383 2.276 -0.206", "Si 1.500 3.091 -1.807", "O -1.898 0.811 0.878", "O 0.331 -2.464 1.441", "P -1.203 -2.515 1.790", "O -1.962 -3.064 0.630", "O -1.383 -3.527 3.005", "O -1.648 -1.136 2.314", "O 1.921 -0.672 2.240", "O -3.582 0.052 -1.115", "O 3.102 -0.215 -0.203", "H -1.734 -2.313 -0.831", "H 0.182 -1.191 -3.927", "H 0.987 -2.402 -0.313", "H -2.019 2.986 -0.216", "H -0.403 1.279 2.553", "H 2.058 1.492 -0.165", "H 2.908 2.985 -2.254", "H 0.613 2.414 -2.767", "H 1.134 4.508 -1.617", "H -1.779 -0.255 1.619", "H -2.560 0.600 0.170", "H 0.946 -1.722 1.842", "H 1.682 2.928 0.529", "H -0.934 -3.273 3.830", "H 2.498 -0.566 1.445", "H 1.379 0.151 2.227", "H -2.952 -0.615 -1.469", "H -3.686 0.704 -1.825", "H 2.597 -0.901 -0.689", "H 4.031 -0.348 -0.443"], "intermediate 2": ["O -1.530 -1.766 -1.645", "Si -0.085 -0.998 -1.690", "O 0.214 -0.532 -3.225", "O 1.128 -2.002 -1.204", "O -0.067 0.325 -0.787", "Si -0.395 1.525 0.300", "O -1.049 2.927 -0.315", "O 0.242 1.494 1.860", "N 1.385 2.281 -0.205", "Si 1.512 3.088 -1.808", "O -1.897 0.829 0.872", "O 0.328 -2.448 1.442", "P -1.195 -2.530 1.799", "O -1.974 -3.050 0.643", "O -1.363 -3.548 3.006", "O -1.655 -1.157 2.364", "O 1.894 -0.665 2.228", "O -3.598 0.052 -1.142", "O 3.105 -0.226 -0.191", "H -1.737 -2.303 -0.828", "H 0.170 -1.196 -3.929", "H 0.985 -2.395 -0.317", "H -2.011 3.007 -0.232", "H -0.413 1.294 2.546", "H 2.056 1.495 -0.156", "H 2.920 2.969 -2.254", "H 0.622 2.417 -2.770", "H 1.158 4.509 -1.625", "H -1.772 -0.336 1.699", "H -2.555 0.615 0.167", "H 0.952 -1.692 1.841", "H 1.680 2.935 0.529", "H -0.871 -3.326 3.816", "H 2.480 -0.561 1.438", "H 1.355 0.161 2.212", "H -2.959 -0.614 -1.481", "H -3.694 0.697 -1.858", "H 2.596 -0.903 -0.685", "H 4.036 -0.375 -0.417"], "saddle 4": ["O 1.519 -3.777 -1.381", "Si 1.284 -2.307 -0.710", "O 0.352 -2.604 0.597", "O 2.717 -1.632 -0.261", "O 0.536 -1.293 -1.729", "Si -0.701 -0.162 -1.753", "O -1.132 -0.355 -3.325", "O 0.122 1.225 -1.362", "N -2.518 1.470 -1.702", "Si -4.136 0.800 -1.478", "O -1.688 0.508 1.925", "O 3.128 -0.979 2.325", "P 1.897 -0.045 2.711", "O 2.196 0.293 4.242", "O 1.988 1.274 1.975", "O 0.607 -0.810 2.562", "O 2.728 1.002 -0.658", "O -0.141 2.290 1.025", "O -1.698 -0.773 -0.571", "H 1.964 -3.837 -2.240", "H 0.430 -1.974 1.367", "H 2.850 -0.682 -0.531", "H -1.781 0.244 -3.716", "H 1.105 1.123 -1.271", "H -2.428 2.060 -2.535", "H -4.314 0.474 -0.049", "H -5.181 1.774 -1.887", "H -4.274 -0.409 -2.322", "H -0.924 -0.024 2.264", "H -0.863 1.657 1.436", "H 3.061 -1.337 1.398", "H 2.083 -0.457 4.851", "H 2.598 1.224 0.296", "H -2.239 2.063 -0.916", "H 3.456 1.554 -0.982", "H 0.740 1.944 1.442", "H -0.091 1.993 0.062", "H -1.895 0.079 1.065", "H -1.356 -1.592 -0.166"]}, "run_times": ["search by a learned potential (OrbMol-v2) plus a model of solvation (39 atoms): 1,137 s on 32 vCPUs (AMD EPYC).", "convergence of saddles, with the descents to their ends, by B3LYP-D4 in C-PCM water, in PySCF, 4 runs (39 atoms): 1,513 to 1,765 s each on 16 vCPUs (AMD EPYC, Intel Xeon).", "relaxation of the lowest candidates by B3LYP-D4 in C-PCM water, in PySCF, 5 runs (39 atoms): 146 to 1,040 s each on 16 vCPUs (AMD EPYC, Intel Xeon).", "vibrations by B3LYP-D4 in C-PCM water, in PySCF, 18 runs (39 atoms): 1,175 to 1,908 s each on 32 vCPUs (AMD EPYC, Intel Xeon).", "def2-TZVPD single points in PySCF, in four functionals in SMD water, and in ωB97M-V also in C-PCM and a vacuum, 9 runs (39 atoms): 833 to 1,416 s each on 16 vCPUs (AMD EPYC, Intel Xeon).", "search by a learned potential (OrbMol-v2) plus a model of solvation, 4 runs (15 to 20 atoms): 152 to 636 s each on 16 vCPUs (AMD EPYC, Intel Xeon).", "relaxation of the lowest candidates by B3LYP-D4 in C-PCM water, in PySCF, 4 runs (15 to 20 atoms): 146 to 333 s each on 8 vCPUs (AMD EPYC, Intel Xeon).", "vibrations by B3LYP-D4 in C-PCM water, in PySCF, 4 runs (15 to 20 atoms): 172 to 496 s each on 16 vCPUs (AMD EPYC, Intel Xeon).", "def2-TZVPD single points in PySCF, in four functionals in SMD water, and in ωB97M-V also in C-PCM and a vacuum, 6 runs (3 to 20 atoms): 18 to 468 s each on 4 vCPUs (AMD EPYC, Intel Xeon).", "search by a learned potential (OrbMol-v2) plus a model of solvation, 2 runs (3 to 7 atoms): 10 to 22 s each on 4 vCPUs (AMD EPYC).", "relaxation of the lowest candidates by B3LYP-D4 in C-PCM water, in PySCF, 2 runs (3 to 7 atoms): 17 to 19 s each on 4 vCPUs (AMD EPYC).", "vibrations by B3LYP-D4 in C-PCM water, in PySCF, 2 runs (3 to 7 atoms): 7 to 32 s each on 4 vCPUs (AMD EPYC)."]}